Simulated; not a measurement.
{"step": "Al(EtCp)I* → AlI* + (EtCp)*", "abbreviations": {"EtCp": "ethylcyclopentadienyl, C7H9"}, "face": "IrAl(110)", "about": "Part of a network of reactions for the thermal atomic layer deposition of IrAl on itself. The slab was cut from the crystal at rev-vdW-DF2's lattice (a = 3.006 Å), and is 6.5 Å thick, with its lowest 50% of atoms held and Al and Ir outermost. In rev-vdW-DF2 it had the lowest surface energy, by only 1 to 3%, of 8 endings of 5 low-index faces that aren't polar, each in its smallest cell, at chemical potentials midway between those of the film's equilibria with its two neighbouring solids. In rev-vdW-DF2's tests of this slab with Cl, CO and an adatom, a finer k-mesh than the energies' moved an energy of adsorption by up to 0.04 eV (2.2%), a wider cell (where the site was the same) by 0.02 eV (1.0%), and more held layers by 0.08 eV (4.1%), where the percentages are of those energies' mean size.", "method": "Plane-wave PAW DFT in our DFT code. rev-vdW-DF2 made the structures and vibrations, from starts that learned potentials proposed, and r²SCAN+rVV10, optB88-vdW and RPBE are single points on those structures. optB88-vdW is close kin to rev-vdW-DF2, so their agreement shows little, and RPBE has no dispersion, so it binds large fragments too weakly. A star marks what is adsorbed. Each fragment is alone in its cell on a clean face, where a film that grows is crowded and rough. Energies are electronic, with no zero-point energy unless they say so. The slab is Al32Ir32, with its lowest 32 atoms held, in a cell of 1.02 nm² by 25 Å, with a dipole correction. Its k-mesh is 2×2 shifted for structures and 3×3 for energies, which are extrapolated from a Gaussian smearing of 0.2 eV. Each energy had a search for lower electronic states. rev-vdW-DF2's also tested for a magnet, and the other methods have spin only where it found one. Wavenumbers are with the slab held still, so by the reduced mass the stretch of a bond to one of its atoms is too low, by up to about half where that atom is much the lighter. Reactants and products are each at their lowest found, and apart, from runs that aren't among those timed here. Atoms count as bonded within 1.22 times the sum of their covalent radii plus 0.1 Å, and hollows of different stacking aren't told apart.", "search": "The learned potential PET-MAD began 32 scans, and refined the lowest, which it also tried at 24 other places. Another learned potential climbed from 32 copies of the lowest tops. DFT tried 5 of the lowest paths, and a lower one may exist. Moves between sites and conformers are taken to be faster than the step. One calculator jumped between all these structures, which is the likely cause of any warning on its trajectory's energy.", "known_errors": ["Against 15 barriers of small molecules on Ru, Rh, Ir and NiAl, derived from measurements (three are those of functionals that match molecular beams, one of them RPBE), the mean absolute error was 0.41 eV (46% of the mean size) in rev-vdW-DF2, 0.50 (55%) in r²SCAN+rVV10, 0.35 (39%) in optB88-vdW and 0.16 (18%) in RPBE. On average rev-vdW-DF2 put the 7 from the gas 0.56 eV (77%) too low, the 5 splittings on the surface 0.29 eV (31%) too low and the 3 recombinations 0.28 eV (22%) too high. In rev-vdW-DF2, 29 differences between them of over 0.2 eV (0.87 on average) were 58% off, and 86% had the right sign. So rev-vdW-DF2 missed our pass mark (0.2 eV and 25%, with differences under 50% off and 85% right in sign). RPBE met it. Trends between faces are barely tested. No measured case had a halogen, a precursor or a large ligand, or was on Mo or a silicide.", "In all 26 whole reactions that were checked against tabulated enthalpies (of metal halides, carbonyls and RuO₄), all four methods put the way from the gaseous precursor to the film too far uphill, by a mean 1.6 to 1.9 eV a molecule (47% to 57% of the mean size). Their spread doesn't show this error, and how it's shared among the steps is unknown.", "A random 162 steps were searched again on PET-MAD alone, about three times as hard and from another seed. In rev-vdW-DF2 its top was over 0.1 eV lower (about 14% of a typical barrier) in 24, and that much higher in 11. Only 10 of the lower ones were converged saddles that lead to the products, and those were at most 0.5 eV lower.", "As a test of the program alone, VASP made r²SCAN+rVV10 single points on the same structures for 1099 steps of smaller fragments without spin. Its barriers differed from our DFT code's by a mean 0.004 eV (0.6% of their mean size), and by at most 0.03."], "outcome": "The top is a saddle that was converged on DFT's forces, with a negative curvature along its mode. DFT relaxations from its two sides gave the structures before and after it. Those could stop at 0.05 eV/Å, so either may be a shelf and no true minimum.", "top_above_the_reactants_eV": {"rev-vdW-DF2": 0.27, "r²SCAN+rVV10": 0.38, "optB88-vdW": 0.19, "RPBE": 0.11, "range": "0.27 eV, 114% of their mean size (0.19 eV without RPBE)"}, "reaction_energy_eV": {"rev-vdW-DF2": 0.1, "r²SCAN+rVV10": 0.22, "optB88-vdW": 0.03, "RPBE": -0.22, "range": "0.44 eV, 309% of their mean size (0.19 eV without RPBE)", "signs": "differ, but only by RPBE's"}, "rates": {"about": "By transition-state theory, at kT/h over the highest in free energy of the top and the two sides, with no tunnelling, diffusion or count of equivalent paths. Where two fragments meet, a constant is per site, and is to be multiplied by both coverages. The adsorbate's atoms vibrate harmonically on a rigid slab, with imaginary modes and those under 50 cm⁻¹ raised to that, which understates the entropy of what is loosely bound.", "°C": [200, 300, 400], "forward": {"rev-vdW-DF2_zero_point_change_to_the_top_eV": -0.01, "rev-vdW-DF2_prefactor_over_the_top_at_300_°C_per_s": "1.6e+13", "log10_rate_constant_per_s": {"rev-vdW-DF2": [10.4, 10.9, 11.3], "r²SCAN+rVV10": [9.2, 10.0, 10.5], "optB88-vdW": [11.2, 11.6, 11.9], "RPBE": [12.1, 12.3, 12.5], "range": [2.9, 2.3, 2.0], "range_without_RPBE": [2.0, 1.6, 1.4]}}, "backward": {"rev-vdW-DF2_zero_point_change_to_the_top_eV": -0.01, "rev-vdW-DF2_prefactor_over_the_top_at_300_°C_per_s": "1.8e+12", "log10_rate_constant_per_s": {"rev-vdW-DF2": [10.6, 10.9, 11.1], "r²SCAN+rVV10": [10.7, 11.0, 11.2], "optB88-vdW": [10.6, 10.9, 11.1], "RPBE": [8.9, 9.5, 9.9], "range": [1.8, 1.5, 1.3], "range_without_RPBE": [0.1, 0.1, 0.1]}}}, "in_rev-vdW-DF2": {"apart": {"Al(EtCp)I*": "Al to 2 Al and 2 Ir; C to 1 Ir (×4); C to 1 Al", "AlI*": "Al to 2 Al and 2 Ir", "(EtCp)*": "C to 1 Ir (×3)"}, "along_the_path": {"before": {"eV_against_the_top_on_the_structures_mesh": -0.24, "parting_Al1–C10_Å": 2.19, "bonded": "Al to 2 Al and 2 Ir; C to 1 Ir (×4); C to 1 Al"}, "top": {"eV_against_the_top_on_the_structures_mesh": 0.0, "parting_Al1–C10_Å": 2.5, "bonded": "Al to 2 Al and 2 Ir; C to 1 Ir (×3)"}, "after": {"eV_against_the_top_on_the_structures_mesh": -0.03, "parting_Al1–C10_Å": 2.94, "bonded": "Al to 2 Al and 2 Ir; C to 1 Ir (×3)"}}, "at_the_top": {"bonds_to_the_slab_Å": {"Al1–Ir(s)": [2.45, 2.5], "Al1–Al(s)": [2.74, 2.98], "C12–Ir(s)": [2.32], "C14–Ir(s)": [2.23], "C16–Ir(s)": [2.26]}, "own_bonds_Å": {"C2–C6": 1.53, "C6–C9": 1.5, "Al1–C10": 2.5, "C9–C10": 1.41, "C10–C12": 1.49, "C12–C14": 1.45, "C9–C16": 1.45, "C14–C16": 1.5, "Al1–I18": 2.54}, "bader_charge_e": 0.65, "bader_charges_e": {"Al1": 1.85, "C2": 0.02, "C6": 0.03, "C9": -0.03, "C10": -0.34, "C12": -0.11, "C14": -0.15, "C16": -0.11, "I18": -0.72}, "work_function_eV": {"clean": 5.22, "with_it": 4.63}, "d_band_centre_of_the_bonded_atoms_when_clean_eV": -1.69, "largest_move_of_a_slab_atom_Å": 0.19, "wavenumbers_cm-1": "81i 25 33 74 87 98 127 150 160 189 204 225 260 351 369 417 447 567 582 608 698 743 765 829 849 899 908 949 958 972 1035 1044 1050 1127 1182 1228 1258 1285 1309 1335 1365 1408 1425 1444 1448 2807 2925 2940 2991 3008 3017 3023 3056 3087", "structure_Å": "Al1 0.00 0.00 1.77; C2 -4.67 -0.82 3.58; H3 -5.07 -0.10 4.31; H4 -5.32 -0.82 2.69; H5 -4.73 -1.82 4.03; C6 -3.22 -0.49 3.21; H7 -2.83 -1.27 2.51; H8 -2.56 -0.59 4.09; C9 -3.01 0.86 2.61; C10 -1.78 1.55 2.60; H11 -1.02 1.36 3.37; C12 -2.02 2.94 2.14; H13 -1.41 3.76 2.52; C14 -3.44 3.08 1.92; H15 -4.00 3.94 2.31; C16 -4.04 1.70 2.03; H17 -5.05 1.61 2.46; I18 0.95 -0.81 3.99; Al(s) -1.63 1.05 -0.16; Al(s) 1.89 -1.42 -0.04; Ir(s) 1.00 1.07 -0.19; Ir(s) -0.75 -1.38 -0.17; Ir(s) -2.51 3.46 -0.07; Ir(s) -4.22 1.08 -0.13"}}, "doubts": ["Some of these results are doubtful; see the notes after them."], "notes_on_the_results": {"doubts": ["Al(EtCp)I* has a ring that lies on the slab, and holds its Al by only one carbon, so it's well on the way to splitting."]}, "run_times": ["a search for a fragment's poses with the learned potential PET-MAD (82 atoms): 921 s on 16 vCPUs (Intel Xeon).", "a search for a step's saddles with the learned potential PET-MAD (82 atoms): 1,279 s on 16 vCPUs (AMD EPYC).", "rev-vdW-DF2 search for a saddle and its ends in our DFT code, with the learned potential PET-MAD choosing the steps, 2 runs (82 atoms): 221 to 1,430 s each on 16 vCPUs (AMD EPYC, Intel Xeon).", "rev-vdW-DF2 relaxation of a slab in our DFT code (64 atoms): 18 s on 16 vCPUs (AMD EPYC).", "rev-vdW-DF2 single point on a slab in our DFT code, with a search for lower electronic states, 3 runs (64 to 82 atoms): 13 to 163 s each on 16 vCPUs (AMD EPYC).", "r²SCAN+rVV10 single point on a slab in our DFT code, with a search for lower electronic states, 2 runs (64 to 82 atoms): 79 to 377 s each on 16 vCPUs (AMD EPYC, Intel Xeon).", "optB88-vdW single point on a slab in our DFT code, with a search for lower electronic states, 2 runs (64 to 82 atoms): 30 to 39 s each on 16 vCPUs (AMD EPYC).", "RPBE single point on a slab in our DFT code, with a search for lower electronic states, 2 runs (64 to 82 atoms): 19 to 28 s each on 16 vCPUs (AMD EPYC).", "searches for saddles and their ends with a learned potential, and not DFT (82 atoms): 24 s on one shared H100.", "rev-vdW-DF2 force constants of an adsorbate by finite differences in our DFT code, 3 runs (82 atoms): 360 to 1,236 s each on 16 vCPUs (AMD EPYC, Intel Xeon)."]}